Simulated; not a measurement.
{"formula": "Cu3PSe3S", "space_group": "Cm", "property": "point defect", "of": {"defect": "Se vacancy", "site": ["Se", "4b", 0.1388, 0.2603, 0.2568]}, "method": {"name": "HSE06 supercell at one k-point, with the atoms held where r²SCAN left them after a search in PBEsol, and corrected for its size", "program": "VASP 6.6.1, with our DFT code for the band gap and the permittivities, and pydefect 0.10.1 for the correction", "known_error": "Seven anion vacancies' levels were 0.5 eV from measured ones on average."}, "notes": ["VASP then ran HSE06 on one of the defect's structures and on the perfect cell, with the atoms held. Those are the states that were stable in r²SCAN or might become so, and the hybrid hasn't tested any other charge. The valence-band top is the perfect cell's highest level, moved by r²SCAN's step from its k-point to the true top, and the gap of 1.1 eV is HSE06's by our DFT code.", "The remaining notes are on the crystal's structure and ground state.", "r²SCAN puts Cu's and Ag's filled d levels too high, so such a compound's gap is typically 0.6 to 1.1 eV too narrow, and can close."], "caution": "Some of these results are doubtful; see the notes after them.", "structure": {"cell": {"a": 7.631, "b": 7.695, "c": 6.525, "beta": 125.21}, "sites": [["Cu", "2a", 0, 0, 0], ["Cu", "4b", 0.0215, 0.2646, 0.5257], ["P", "2a", 0.5215, 0, 0.0083], ["Se", "2a", 0.1551, 0, 0.7593], ["Se", "4b", 0.1388, 0.2603, 0.2568], ["S", "2a", 0.6315, 0, 0.7748]], "relaxed_in": "r²SCAN", "starting_structure": "a calculated one from the Open Quantum Materials Database"}, "values": {"host_band_gap_eV": 1.13, "stable_charges": [0], "further_charges_may_be_stable": true, "transition_levels": []}, "ground_state": {"method": "r²SCAN", "program": "our DFT code", "energy_above_hull_meV_per_atom": 11, "magnetic_order": "none"}, "notes_on_the_results": {"notes": ["Charges from +2 to 0 were calculated, in a supercell of 48 atoms whose images lie 10.1 Å apart. There, at one mean-value k-point, away from Γ, VASP relaxed seven defect structures with PBEsol, and then, with r²SCAN, the best at each charge that the defect held. A relaxation stops, often at its first step in the second functional, once it is predicted to gain under 4 meV more in the first or 8 meV in the second, and that gain is counted. One that runs out of steps may have up to 50 meV left. The size correction (after Kumagai and Oba) uses a static permittivity of 12.4 to 13.0 by axis, from our DFT code's perturbation theory with r²SCAN. That functional gives this crystal a direct gap of only 0.52 eV, so the permittivity is a rough one, from a coarse k-mesh that avoids the points of high symmetry. Of two sites it is on the one that is lowest at a charge of +2, by 0.16 eV in PBEsol. Its other charges were started only there, and on another site its levels may differ.", "The defect is neutral at every Fermi level, with no level found in the gap. No positive state was found to be stable in the gap. No negative state was found to be stable in the gap.", "Counting from the valence-band top, the study from r²SCAN's energies, in the same gap, has no level in the gap.", "At a charge of 0, its nearest P (at first 2.27 Å away) moves about 0.25 Å inwards, and its 3 nearest Cu (at first 2.39 to 2.43 Å away) move about 0.55 Å outwards.", "No run was made at a negative charge, since the search stops where PBEsol shows no level of the defect's own for more electrons, so such a state isn't ruled out.", "The remaining notes are on the crystal's structure and ground state.", "The crystal lies 11 meV per atom above another structure of this formula, one from our own calculations in space group Pmn2_1."]}, "run_times": {"this_property": ["Our DFT code, r²SCAN single point (8 atoms, 60 k-points): 7 s on 4 vCPUs (Intel Xeon 6975P-C).", "Our DFT code, HSE06 single point with band energies (8 atoms, 100 k-points, bands at 3 k-points): 86 s on 16 vCPUs (AMD EPYC).", "Our DFT code, r²SCAN single point with band energies (8 atoms, 128 k-points, bands at 4 k-points): 14 s on 4 vCPUs (AMD EPYC).", "Our DFT code, r²SCAN DFPT permittivity and Born charges with their ground state (8 atoms, 60 k-points): 2.8 min on 16 vCPUs (AMD EPYC).", "Our DFT code, r²SCAN DFPT Γ-point phonons with their ground state (8 atoms, 60 k-points): 11 min on 16 vCPUs (AMD EPYC).", "pydefect, finite-size charge corrections, 4 runs: 2 s each on 4 vCPUs (AMD EPYC), summing to 8 s.", "Its runs, timed or not, include those on the perfect crystal, and the semilocal search for the defect's structures."]}}